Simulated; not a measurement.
{"formula": "HfZrCuZn", "space_group": "F-43m", "property": "relaxed structure and formation energy", "method": {"name": "r²SCAN", "program": "dft", "known_error": "On alloys and other crystals with few anions or none in our tests, it missed measured formation enthalpies by 0.05 eV per atom and volumes by 1.5% on average. Its competing phases and elements may have used any of our builds. Put on one zero, their energies agreed within 0.13 meV per atom in nine of ten, but about one magnetic run in fifty ended in another state."}, "notes": ["A learned potential took the relaxation's first steps, and DFT finished it. No distortion of lower symmetry was looked for, except any that an order of spins or orbitals brings, so the crystal may be unstable against one.", "The values with spin–orbit coupling rest on a further run, with no atom moved and the spins started along c. All the others leave it out.", "The hull is built from a list of measured and predicted phases of these elements, in the same method. Most of those were relaxed by a learned potential and then loosely by DFT, which in a few left the potential's cell as it was.", "In our tests the cohesive energies of 22 transition metals missed by 0.4 eV per atom on average, and a compound carries its elements' errors in proportion.", "The states at the Fermi level are averaged over about 0.1 eV.", "The formation energy is relative to hcp Hf, ω-Zr (lower in r²SCAN than its usual form), fcc Cu and hcp Zn.", "Our list of phases has no other structure of this formula, so none was compared."], "caution": "Some of these results are doubtful; see the notes after them.", "values": {"formation_energy_eV_per_atom": -0.161, "energy_above_hull_meV_per_atom": 89, "cohesive_energy_eV_per_atom": 4.52, "band_gap_eV": 0.0, "states_at_fermi_level_per_eV_per_atom": 0.8, "unenhanced_sommerfeld_coefficient_mJ_per_K2_per_mol_of_atoms": 1.88, "density_g_per_cm3": 9.4, "volume_Å3_per_atom": 17.6, "magnetic_order": "antiferromagnetic", "kind_of_order_is_decided_in_this_method": false, "net_moment_μB_per_formula_unit": 0.0, "formation_energy_with_spin_orbit_eV_per_atom": -0.161, "band_gap_with_spin_orbit_eV": 0.0, "states_at_fermi_level_with_spin_orbit_per_eV_per_atom": 0.81, "dimensions_of_bonding": 3, "is_polar": false, "nearest_neighbours_Å": {"Hf–Cu": 2.84, "Hf–Zn": 2.84, "Zr–Cu": 2.84}, "neighbours": {"Hf": "4 Cu at 2.84 Å, 4 Zn at 2.84 Å and 6 Zr at 3.28 Å", "Zr": "4 Cu at 2.84 Å, 4 Zn at 2.84 Å and 6 Hf at 3.28 Å", "Cu": "4 Zr at 2.84 Å, 4 Hf at 2.84 Å and 6 Zn at 3.28 Å", "Zn": "4 Hf at 2.84 Å, 4 Zr at 2.84 Å and 6 Cu at 3.28 Å"}, "lowest_mixture_of_other_formulas": [{"formula": "ZrZn", "space_group": "Pm-3m", "share_of_atoms": 0.5, "formation_energy_eV_per_atom": -0.322, "structure_is_from": "the Materials Project"}, {"formula": "Hf7Cu10", "space_group": "Cmce", "share_of_atoms": 0.327, "formation_energy_eV_per_atom": -0.19, "structure_is_from": "the Materials Project"}, {"formula": "Hf2Cu", "space_group": "I4/mmm", "share_of_atoms": 0.173, "formation_energy_eV_per_atom": -0.153, "structure_is_from": "the Materials Project"}], "energy_above_that_mixture_meV_per_atom": 89}, "structure": {"cell": {"a": 6.555}, "sites": [["Hf", "4a", 0, 0, 0], ["Zr", "4b", 0.5, 0.5, 0.5], ["Cu", "4c", 0.25, 0.25, 0.25], ["Zn", "4d", 0.75, 0.75, 0.75]], "relaxed_in": "r²SCAN", "before_relaxation": {"source": "a calculated one from the Alexandria database", "space_group": "F-43m", "cell": {"a": 6.587}, "sites": [["Hf", "4a", 0, 0, 0], ["Zr", "4b", 0.5, 0.5, 0.5], ["Cu", "4c", 0.25, 0.25, 0.25], ["Zn", "4d", 0.75, 0.75, 0.75]]}}, "notes_on_the_results": {"notes": ["The magnetic order is undecided, since the lowest states are too close to rank with confidence. DFT often gives a metal weak moments that the real one lacks, so this one's may not be real.", "In its magnetic order, a distortion strains the crystal by up to 0.7%, which is averaged out in the structure that is given."]}, "run_times": {"relaxation_and_ground_state": ["The learned potential PET-MAD, first guess at the structure, which DFT may not use (4 atoms): 13 s on 4 vCPUs (Intel Xeon).", "r²SCAN single point, 10 runs: from 5 s (4 atoms, 432 k-points, light settings) to 88 s (8 atoms, 256 k-points, spin-polarised, light settings) on 4 vCPUs (Intel Xeon), summing to 4.3 min.", "r²SCAN single point (8 atoms, 1,372 k-points, spin-polarised): 36 s on 16 vCPUs (Intel Xeon).", "r²SCAN relaxation (4 atoms, 8×8×8 k-mesh, spin-polarised, 4 steps): 18 s on 4 vCPUs (Intel Xeon).", "r²SCAN relaxation, 2 runs (spin-polarised, 4 steps): 16 s (4 atoms, 14×14×14 k-mesh) and 47 s (8 atoms, 1,372 k-points) on 16 vCPUs.", "r²SCAN single point with band energies (8 atoms, 1,372 k-points, bands at 157 k-points, spin-polarised): 34 s on 16 vCPUs (AMD EPYC).", "r²SCAN single point with density of states (8 atoms, 245 k-points, 1,960-point k-mesh for the density of states, spin-polarised): 34 s on 16 vCPUs (Intel Xeon).", "r²SCAN+SOC single point with density of states (8 atoms, 245 k-points, 1,960-point k-mesh for the density of states): 63 s on 16 vCPUs (Intel Xeon).", "Together these used 81 vCPU-minutes."]}}